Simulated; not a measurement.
{"formula": "Sr3Co2O4Cl2", "space_group": "I4/mmm", "property": "electronic permittivity and Born charges", "method": {"name": "HSE06 perturbation theory, with the ions held, on the structure from r²SCAN+U (U = 2.3 eV on Co), in its magnetic order and averaged over that order's domains", "program": "dft", "known_error": "In our tests of HSE06 on 15 magnetic insulators, beside four in which it gave no value or didn't finish, the electronic permittivity was typically 6% from the measured one, and no crystal's mean error was much over 10%, except in two compounds of Eu, whose values were 20 and 51% too high."}, "notes": ["The indices and the reflectance, at normal incidence, hold well below the gap and above the vibrations, and the polarisability is by Clausius and Mossotti's relation. A single permittivity is a mean over directions, and the single index and the reflectance follow from the mean electronic permittivity. The principal indices are listed lowest first, and the birefringence is their spread.", "Tensors have x along a and y in the plane of a and b, and a Born tensor is that of the atom at its site's listed position, with a row for each direction of the field. An element's sites are numbered in the structure's order.", "The structure's stability wasn't tested in HSE06.", "The remaining notes are on the crystal's structure and ground state.", "In our tests on oxides, the gap in r²SCAN with a U missed measured ones by 0.5 eV on average, and was about as often too wide as too narrow.", "r²SCAN+U can choose the wrong magnetic order, or give one to a crystal that really has none."], "caution": "Some of these results are doubtful; see the notes after them.", "values": {"electronic_permittivity": 3.87, "refractive_index": 1.97, "principal_refractive_indices": [1.928, 1.985, 1.985], "birefringence": 0.057, "reflectance_below_the_gap": 0.106, "electronic_polarisability_Å3_per_formula_unit": 21.0, "electronic_permittivity_tensor": [[3.94, 0, 0], [0, 3.94, 0], [0, 0, 3.72]], "born_charges_e": [{"site": "Sr1", "mean": 2.35, "tensor": [[2.34, 0, 0], [0, 2.34, 0], [0, 0, 2.38]]}, {"site": "Sr2", "mean": 2.54, "tensor": [[2.48, 0, 0], [0, 2.48, 0], [0, 0, 2.66]]}, {"site": "Co", "mean": 2.22, "tensor": [[2.87, 0, 0], [0, 2.87, 0], [0, 0, 0.93]]}, {"site": "O", "mean": -2.29, "tensor": [[-3.15, 0, 0], [0, -2.13, 0], [0, 0, -1.59]]}, {"site": "Cl", "mean": -1.35, "tensor": [[-1.23, 0, 0], [0, -1.23, 0], [0, 0, -1.59]]}]}, "structure": {"cell": {"a": 4.013, "c": 22.365}, "sites": [["Sr", "2a", 0, 0, 0], ["Sr", "4e", 0, 0, 0.1505], ["Co", "4e", 0, 0, 0.4249], ["O", "8g", 0, 0.5, 0.0768], ["Cl", "4e", 0, 0, 0.2973]], "relaxed_in": "r²SCAN+U (U = 2.3 eV on Co)", "starting_structure": "a calculated one from the Materials Project"}, "ground_state": {"method": "r²SCAN+U", "program": "dft", "energy_above_hull_meV_per_atom": 26, "magnetic_order": "antiferromagnetic"}, "notes_on_the_results": {"notes": ["The field's k-mesh was a little too coarse. So HSE06's response is corrected by half of the change that PBEsol+U shows from that mesh to a converged one, since HSE06's electronic permittivity changed by about that share in our tests. Uncorrected, the mean electronic permittivity is 3.85."]}, "run_times": {"this_property": ["HSE06 single point (22 atoms, 15 k-points, spin-polarised): 16 min on 16 vCPUs (AMD EPYC).", "HSE06 DFPT permittivity and Born charges with their ground state, with its SCF unconverged (22 atoms, 15 k-points, spin-polarised): 94 s on 32 vCPUs (AMD EPYC).", "HSE06 DFPT permittivity and Born charges with their ground state (22 atoms, 15 k-points, spin-polarised): 92 min on 32 vCPUs (AMD EPYC).", "PBEsol+U single point, 4 runs (22 atoms, spin-polarised): from 9 s (24 k-points, light settings) to 16 s (32 k-points) on 4 vCPUs (AMD EPYC), summing to 50 s.", "PBEsol+U single point (22 atoms, 100 k-points, spin-polarised): 15 s on 16 vCPUs (AMD EPYC).", "PBEsol+U search for the lowest filling of the orbitals, 2 runs (22 atoms, 9 k-points, spin-polarised, light settings): 7 s to 3.3 min each on 4 vCPUs (AMD EPYC).", "PBEsol+U single point with band energies, 2 runs (22 atoms, 100 k-points, spin-polarised): 20 s (bands at 31 k-points) and 22 s (bands at 50 k-points) on 16 vCPUs (AMD EPYC).", "PBEsol+U DFPT permittivity and Born charges with their ground state, 2 runs (22 atoms, spin-polarised): 99 s (15 k-points) and 7.1 min (48 k-points, 192-point k-mesh for the field's response in a reduced basis) on 16 vCPUs (AMD EPYC).", "Together these used 57 vCPU-hours."]}}